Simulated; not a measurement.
{"formula": "La4Ni3O10", "space_group": "Cmce", "property": "relaxed structure and ground state", "method": {"name": "r²SCAN0", "program": "dft", "in_general": "The crystal is relaxed with density functional theory in a plane-wave PAW code, using r²SCAN0, a hybrid of r²SCAN with a quarter of exact exchange, with spin. DFT starts from a learned potential's guess (PET-MAD or PET-OMat) where that lies near the starting structure, and from the starting structure too where the guess goes far. A few collinear magnetic orders are tried wherever a moment survives, and the relaxation keeps the starting symmetry unless such an order lowers it. All this is at 0 K, for perfectly ordered crystals, without zero-point energy, spin–orbit coupling, a Hubbard U or long-range dispersion forces. Here r²SCAN relaxes each crystal first and searches its magnetic orders. r²SCAN0 then relaxes it again on a coarser k-mesh, and its energy is corrected to the usual mesh by the change that r²SCAN shows between the two. In HSE06, where we tested it, that leaves an error of about 2 meV per atom in an insulator, and up to 20 in a metal. Where both functionals give a crystal no moments and a gap of over 0.15 eV, and r²SCAN shows that the coarser mesh displaces its structure, that is corrected in the same way.", "caveats": ["Elemental Ni's magnetic order and energy are in doubt, since its d orbitals have several states. In our tests in HSE06, a ferromagnet of lower symmetry lay 0.05 eV per atom below the cubic one that was compared."]}, "notes": ["r²SCAN0 began from r²SCAN's result, and ran on a coarser k-mesh. Its energy is corrected to the usual mesh by the change that r²SCAN shows between the two, which in a metal leaves it uncertain by 5 to 20 meV per atom.", "Elemental Ni's magnetic order and energy are in doubt, since its d orbitals have several states. In our tests in HSE06, a ferromagnet of lower symmetry lay 0.05 eV per atom below the cubic one that was compared."], "values": {"volume_Å3_per_atom": 12.09, "density_g_per_cm3": 7.21, "formation_energy_eV_per_atom": -2.871, "magnetic_order": "ferromagnetic", "net_spin_moment_μB_per_formula_unit": 4.0, "largest_atomic_spin_moment_μB": 1.51}, "structure": {"cell": {"a": 5.396, "b": 27.802, "c": 5.478}, "sites": [["La", "8f", 0, 0.0676, 0.4984], ["La", "8f", 0, 0.1987, 0.4895], ["Ni", "4a", 0, 0, 0], ["Ni", "8f", 0, 0.1383, 0.9981], ["O", "8e", 0.25, 0.0097, 0.25], ["O", "8e", 0.25, 0.1325, 0.25], ["O", "8e", 0.25, 0.3548, 0.25], ["O", "8f", 0, 0.0659, 0.9392], ["O", "8f", 0, 0.2166, 0.0424]], "relaxed_in": "r²SCAN0", "starting_structure": "a measured one from the Crystallography Open Database", "before_relaxation": {"space_group": "Cmce", "cell": {"a": 5.413, "b": 27.96, "c": 5.462}, "sites": [["La", "8f", 0, 0.0674, 0.4985], ["La", "8f", 0, 0.1997, 0.4908], ["Ni", "4a", 0, 0, 0], ["Ni", "8f", 0, 0.138, 0.9963], ["O", "8e", 0.25, 0.0057, 0.25], ["O", "8e", 0.25, 0.1338, 0.25], ["O", "8e", 0.25, 0.3549, 0.25], ["O", "8f", 0, 0.0689, 0.9553], ["O", "8f", 0, 0.2147, 0.0301]]}}, "measured": ["Measured at an unlisted temperature: a = 5.413 Å, b = 27.960 Å and c = 5.462 Å (Ling et al., Journal of Solid State Chemistry 152, 517, 2000; COD 1521522). The relaxed volume is 0.6% smaller. In the measured cell, the relaxed fractional coordinates put every atom within 0.13 Å of its measured place."], "notes_on_the_results": {"notes": ["Relaxed La₄Ni₃O₁₀: space group Cmce, 34 atoms in the primitive cell, 12.09 Å³ per atom, 7.21 g/cm³", "Neighbours: La1 has 11 O at 2.42 to 2.89 Å [1 more O at 3.06 Å]. La2 has 9 O at 2.37 to 3.07 Å. Ni1 has 6 O (2 at 1.86 and 4 at 1.94 Å) [NiO₆ octahedron]. Ni2 has 6 O at 1.92 to 2.19 Å [NiO₆ octahedron, uneven bonds]. O1 and O3 have 2 Ni at 1.92 to 1.94 Å (164 to 169° apart) and 4 La (2 at 2.46 to 2.50 and 2 at 2.89 Å). O2 has 2 Ni at 1.94 Å (170° apart) and 4 La at 2.63 Å. O4 has 2 Ni at 1.86 and 2.04 Å (161° apart) and 3 La (1 at 2.42 and 2 at 2.72 Å). O5 has 1 Ni at 2.19 Å and 5 La at 2.37 to 3.07 Å. The shortest La–Ni distance is 3.17 Å, La–La 3.64 Å and Ni–Ni 3.83 Å.", "DFT ends in this structure both from the starting structure and from a learned potential's guess. Those two relaxations were in r²SCAN, from whose result r²SCAN0 went on.", "Formation energy: −2.871 eV per atom, from double hcp La (space group P6_3/mmc), fcc Ni (space group Fm-3m, antiferromagnetic in the lowest state that our search found in r²SCAN0, unlike the real metal) and O₂ molecules.", "Magnetism: ferromagnetic, with a net moment of 4.00 μB per formula unit (μ₀M = 0.227 T). The pairs that O bridges at over 140° are Ni–O–Ni at 3.84 Å (161 to 170°). The moments within atomic spheres, whose radii are about 0.4 of each atom's shortest bond and so grow with it, are Ni1 1.10, Ni2 1.51, O1 −0.05, O2 −0.03, O3 −0.06, O4 −0.05, O5 0.05 μB. This order is the lowest that a search in r²SCAN found from 22 collinear starts. In r²SCAN itself, the best order with opposed spins lies 0.1 meV per Ni below parallel spins.", "r²SCAN had relaxed the crystal to 12.18 Å³ per atom.", "Band gap (r²SCAN0): not settled. The run ends with no gap, but an unscreened hybrid keeps a slight overlap of bands that its start had, so a gap of a few tenths of an eV isn't ruled out."]}, "run_times": {"this_calculation": ["The learned potential PET-OMat, first guess at the structure, which DFT may not use (34 atoms): 14 s on 4 vCPUs (AMD EPYC).", "r²SCAN single point, 2 runs (34 atoms): 18 s (60 k-points, light settings) and 36 s (20 k-points, spin-polarised) on 4 vCPUs (Intel Xeon).", "r²SCAN single point, 23 runs (spin-polarised): from 21 s (34 atoms, 60 k-points, light settings) to 3.7 min (68 atoms, 120 k-points) on 16 vCPUs, summing to 25 min.", "r²SCAN relaxation, 4 runs (34 atoms, spin-polarised): from 45 s (40 k-points, 5 steps) to 3.1 min (240 k-points, 6 steps) on 16 vCPUs, summing to 7.3 min.", "r²SCAN single point, 6 runs (spin-polarised, light settings): from 41 s to 10 min (both of those: 34 atoms, 60 k-points) on 16 vCPUs, summing to 23 min.", "r²SCAN relaxation (34 atoms, 100 k-points, spin-polarised, 15 steps): 26 min on 16 vCPUs (AMD EPYC).", "r²SCAN+U single point, 32 runs (spin-polarised): from 13 s (34 atoms, 36 k-points) to 4.0 min (34 atoms, 60 k-points, light settings) on 16 vCPUs, summing to 26 min.", "r²SCAN+U single point, 6 runs (34 atoms, light settings): from 29 s (60 k-points) to 97 s (20 k-points, spin-polarised) on 4 vCPUs (Intel Xeon), summing to 6.7 min.", "r²SCAN+U search for the lowest filling of the orbitals, 2 runs (34 atoms, 9 k-points, spin-polarised, light settings): 59 s to 4.0 min each on 4 vCPUs (Intel Xeon).", "r²SCAN+U single point (34 atoms, 20 k-points, spin-polarised, light settings): 85 s on 4 vCPUs (Intel Xeon).", "r²SCAN0 single point, 2 runs (34 atoms, 30 k-points, spin-polarised): 14 to 16 min each on 32 vCPUs (AMD EPYC).", "PBEsol+U single point, 5 runs (34 atoms, 9 k-points, spin-polarised): 19 to 49 s each on 4 vCPUs (Intel Xeon), summing to 3.0 min.", "PBEsol+U search for the lowest filling of the orbitals (34 atoms, 9 k-points, spin-polarised, light settings): 9.7 min on 4 vCPUs (Intel Xeon).", "PBEsol+U single point (34 atoms, 9 k-points, spin-polarised): 46 s on 4 vCPUs (Intel Xeon).", "r²SCAN0 relaxation (34 atoms, 30 k-points, spin-polarised, 11 steps): 76 min on 32 vCPUs (Intel Xeon).", "Together these used 87 vCPU-hours."]}}